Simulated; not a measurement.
{"formula": "Cs2AgSbCl6", "space_group": "Fm-3m", "property": "relaxed structure and ground state", "method": {"name": "r²SCAN+D3", "program": "dft", "in_general": "The crystal is relaxed with density functional theory in a plane-wave PAW code, using r²SCAN+D3, with spin. That is r²SCAN, a meta-GGA functional, with the D3(BJ) correction for dispersion forces. DFT starts from a learned potential's guess (PET-MAD or PET-OMat) where that lies near the starting structure, and from the starting structure too where the guess goes far. A few collinear magnetic orders are tried wherever a moment survives, and the relaxation keeps the starting symmetry unless such an order lowers it. All this is at 0 K, for perfectly ordered crystals, without zero-point energy, spin–orbit coupling or a Hubbard U. D3 adds an attraction between pairs of atoms, whose strength goes by their elements and their numbers of neighbours. It is used with Becke–Johnson damping and without its three-body term. D4 has one, but its pair terms differ too, since they depend on charges and have other fitted numbers. In the binding between layers, chains or molecules, that difference outweighed the triples in about half of 38 crystals that we compared. For some elements the pairs' strength can change abruptly with the number of neighbours, which put steps of up to 75 meV per atom in the energies of their measured crystals as we scaled the cells. Such steps turned up with Cr, Mn, Fe, Co, Ni, Ge, Mo, Tc, Ru, Pd, In, Sn, W, Re, Tl and Pb, though seldom with some of them."}, "values": {"volume_Å3_per_atom": 30.13, "density_g_per_cm3": 3.9, "formation_energy_eV_per_atom": -1.571, "band_gap_eV": 1.6, "least_direct_gap_eV": 2.67, "magnetic_order": "none"}, "structure": {"cell": {"a": 10.642}, "sites": [["Cs", "8c", 0.25, 0.25, 0.25], ["Ag", "4a", 0, 0, 0], ["Sb", "4b", 0.5, 0.5, 0.5], ["Cl", "24e", 0.2516, 0, 0]], "relaxed_in": "r²SCAN+D3", "starting_structure": "a measured one from the Crystallography Open Database", "before_relaxation": {"space_group": "Fm-3m", "cell": {"a": 10.664}, "sites": [["Cs", "8c", 0.25, 0.25, 0.25], ["Ag", "4a", 0, 0, 0], ["Sb", "4b", 0.5, 0.5, 0.5], ["Cl", "24e", 0.2537, 0, 0]]}}, "measured": ["Measured at 213 K: a = 10.664 Å (Tran et al., Materials Horizons, 2017; COD 1546185). The relaxed volume is 0.6% smaller. In the measured cell, the relaxed fractional coordinates put every atom within 0.03 Å of its measured place."], "notes_on_the_results": {"notes": ["Relaxed Cs₂AgSbCl₆: space group Fm-3m, 10 atoms in the primitive cell, 30.13 Å³ per atom, 3.90 g/cm³", "Neighbours: Cs has 12 Cl at 3.76 Å [CsCl₁₂ cuboctahedron]. Ag has 6 Cl at 2.68 Å [AgCl₆ octahedron]. Sb has 6 Cl at 2.64 Å [SbCl₆ octahedron]. Cl has 1 Sb at 2.64 Å, 1 Ag at 2.68 Å (Sb–Cl–Ag 180°) and 4 Cs at 3.76 Å.", "Formation energy: −1.571 eV per atom, from bcc Cs (space group Im-3m), fcc Ag (space group Fm-3m), rhombohedral Sb (space group R-3m) and Cl₂ molecules.", "Magnetism: no moments survive from a start with parallel spins.", "Band gap (r²SCAN+D3): 1.60 eV, indirect, from X to L. The least direct gap is 2.67 eV, at a point near k = (0.78, 0.44, 0.22). Here k is in the reciprocal axes of the conventional cell."]}, "run_times": {"this_calculation": ["r²SCAN+D3 single point, 2 runs (10 atoms): 6 s (3×3×3 k-mesh, spin-polarised) and 6 s (5×5×5 k-mesh) on 4 vCPUs (AMD EPYC).", "r²SCAN+D3 relaxation (10 atoms, 3×3×3 k-mesh, 4 steps): 7 s on 4 vCPUs (AMD EPYC).", "r²SCAN+D3 single point with band energies, 2 runs (10 atoms, 3×3×3 k-mesh): 8 s (bands at 14 k-points) and 10 s (bands at 22 k-points) on 4 vCPUs (Intel Xeon).", "s-dftd3, D3 dispersion energies at several volumes (10 atoms): 1 s on 4 vCPUs (Intel Xeon).", "Together these used 2.5 vCPU-minutes."]}}